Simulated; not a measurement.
{"property": "the equilibrium shape of a monolayer island, and the repulsion between steps, from series of vicinal faces", "crystal": "fcc Cu", "terrace": "(100)", "series": ["Steps on Cu(100), by the step's direction"], "method": "Plane-wave PAW DFT in VASP 6.6.1, in r²SCAN+rVV10, PBEsol, RPBE and LDA, with the dataset Cu (made for PBE), a cutoff of 400 eV and 0.3 eV of first-order Methfessel–Paxton smearing, from which the energies are extrapolated to none. In rVV10, b is 11.95. PBEsol relaxed the atoms, keeping their symmetry, until no force passed 0.009 eV/Å, with rough real-space projectors and 16 to 72 k-points in the whole zone. Each method's energy is a single point on that structure, stretched to the method's own bulk lattice, on 96 to 364 k-points in PBEsol and as dense a mesh in the others. Each slab's energy includes a small correction for the truncation of its Ewald sum. The runs have no spin. There is no spin–orbit, zero-point or thermal term. No reconstruction was tried, though some real faces and edges have one. The slabs are about 18 Å thick.", "definitions": "A step's energy is that of a vicinal face, which is a regular staircase of steps one layer high, less that of its terraces, from flat slabs, for each length of step. Where an edge can end in several ways the lowest counts. Elastic and dipolar forces between steps add a strength over the squared width to the lone step's energy. The fit takes that form. Its ± adds in quadrature its standard error, from few points, and its change when the terraces' energy comes from the two flat slabs of the nearest thicknesses in place of a line through all. It leaves out other errors that the points share. These terraces are narrow, and electronic interactions, which can have either sign, may outweigh that term, so a strength isn't resolved if it's within about three errors of zero, or if the energies change little more with the width than in the numerical checks. The ratios and the shape use each step's widest terraces, and not the fit. The shape is Wulff's construction for a large island one layer high at 0 K, from these directions alone. At real temperatures kinks round its corners.", "known_errors": "This method missed our check against eight ratios of step energies from measured island shapes, which are at finite temperature. r²SCAN+rVV10's median error was 14% (PBEsol 12%, LDA 10%, RPBE 21%), against our mark of 5%, and 15% for guessing that all steps are alike. It was within 7% on Cu(111), Cu(100), Al(111) and Pb(111), and 22% high on Pt(111). Those figures are for Al's first slabs, which were 18 Å thick. At 24 Å, with a denser k-mesh and wider smearing, r²SCAN+rVV10's ratio for Al(111) goes from 3% low to 7% low, which puts the wrong step lowest. In PBEsol tests, steps' energies on Cu(111), Cu(100), Ru(0001), Mo(110) and Ir(111) stayed within ±1.5% in slabs 16 to 24 Å thick. Al's were up to 17% higher at 18 Å than at 24 Å with a denser k-mesh and wider smearing. From 24 to 36 Å, four of Al's then stayed within ±3%. One on Ir(110) varied by ±9% from 18 to 30 Å, one on Pb(100) by ±10% from 18 to 24 Å, and one on Pb(111) by ±13% from 18 to 36 Å. On wide terraces of Cu and Ag, a k-mesh 1.7 times as dense each way moved them by 1 to 3%. So a ratio within about 5% of one isn't resolved.", "steps": {"the step along [010]": {"vicinal_faces": ["(301)", "(401)", "(501)", "(701)"], "terraces'_widths_in_PBEsol_ang": [5.4, 7.1, 8.9, 12.5], "energies_meV_per_ang": {"r²SCAN+rVV10": [94.0, 92.0, 92.3, 91.9], "PBEsol": [90.3, 88.4, 88.5, 87.6], "RPBE": [66.7, 64.0, 63.8, 62.9], "LDA": [96.7, 94.8, 93.5, 94.6]}, "each_one's_largest_change_in_PBEsol_on_a_thinner_slab_or_a_coarser_k_mesh_meV_per_ang": [1.6, 1.0, 2.6, 4.1], "fitted_lone_step's_energy_meV_per_ang": {"r²SCAN+rVV10": "91.3 ± 0.5", "PBEsol": "87.0 ± 0.7", "RPBE": "62.0 ± 0.6", "LDA": "93.2 ± 1.2"}, "fitted_strength_of_repulsion_meV_ang": {"r²SCAN+rVV10": "71 ± 25", "PBEsol": "91 ± 21", "RPBE": "138 ± 21", "LDA": "91 ± 43"}, "sides_that_symmetry_makes_alike": 4, "share_of_the_island's_outline_percent": {"r²SCAN+rVV10": 12, "PBEsol": 6, "RPBE": 6, "LDA": 4}}, "the step along [011]": {"vicinal_faces": ["(3 -1 1)", "(5 -1 1)", "(7 -1 1)", "(11 -1 1)"], "terraces'_widths_in_PBEsol_ang": [3.8, 6.3, 8.8, 13.9], "energies_meV_per_ang": {"r²SCAN+rVV10": [79.4, 73.5, 71.0, 70.9], "PBEsol": [73.8, 68.7, 66.0, 64.8], "RPBE": [53.7, 49.1, 48.6, 46.3], "LDA": [79.3, 73.8, 70.5, 69.1]}, "each_one's_largest_change_in_PBEsol_on_a_thinner_slab_or_a_coarser_k_mesh_meV_per_ang": [1.8, 1.2, 3.4, 3.7], "fitted_lone_step's_energy_meV_per_ang": {"r²SCAN+rVV10": "69.9 ± 0.4", "PBEsol": "64.4 ± 0.8", "RPBE": "46.5 ± 0.8", "LDA": "68.8 ± 1.1"}, "fitted_strength_of_repulsion_meV_ang": {"r²SCAN+rVV10": "137 ± 11", "PBEsol": "138 ± 15", "RPBE": "111 ± 17", "LDA": "152 ± 20"}, "sides_that_symmetry_makes_alike": 4, "share_of_the_island's_outline_percent": {"r²SCAN+rVV10": 88, "PBEsol": 94, "RPBE": 94, "LDA": 96}}}, "lowest_step": {"r²SCAN+rVV10": "the step along [011]", "PBEsol": "the step along [011]", "RPBE": "the step along [011]", "LDA": "the step along [011]"}, "ratios_of_energies_to_that_of_the step along [011]": {"the step along [010]": {"r²SCAN+rVV10": 1.3, "PBEsol": 1.35, "RPBE": 1.36, "LDA": 1.37}}, "island's_greatest_width_divided_by_its_least": {"r²SCAN+rVV10": 1.3, "PBEsol": 1.35, "RPBE": 1.36, "LDA": 1.37}, "bulk_lattices_ang": {"r²SCAN+rVV10": {"a": 3.571}, "PBEsol": {"a": 3.57}, "RPBE": {"a": 3.677}, "LDA": {"a": 3.528}}, "doubts": ["Some of these results are doubtful; see the notes after them."], "notes_on_the_results": {"doubts": ["Of the (3 -1 1) face: The thinner slab moves PBEsol's dipole of 0.033 debye by 0.012, so the dipoles are only rough.", "Of the (5 -1 1) face: The thinner slab moves PBEsol's dipole of 0.030 debye by 0.009, so the dipoles are only rough.", "Of the (7 -1 1) face: The thinner slab moves PBEsol's dipole of 0.041 debye by 0.013, so the dipoles are only rough."]}, "run_times": ["r²SCAN+rVV10 fit of a bulk lattice, in VASP (1 atoms): 269 s on 16 vCPUs (AMD EPYC).", "PBEsol fit of a bulk lattice, in VASP (1 atoms): 50 s on 16 vCPUs (AMD EPYC).", "RPBE fit of a bulk lattice, in VASP (1 atoms): 55 s on 16 vCPUs (AMD EPYC).", "LDA fit of a bulk lattice, in VASP (1 atoms): 34 s on 16 vCPUs (AMD EPYC).", "PBEsol relaxation of a slab, in VASP, 20 runs (4 to 30 atoms): 52 to 843 s each on 16 vCPUs (AMD EPYC).", "r²SCAN+rVV10 single point of a slab, in VASP, 16 runs (4 to 30 atoms): 203 to 3,385 s each on 16 vCPUs (AMD EPYC).", "PBEsol single point of a slab, in VASP, 23 runs (4 to 30 atoms): 69 to 1,306 s each on 16 vCPUs (AMD EPYC).", "RPBE single point of a slab, in VASP, 15 runs (4 to 30 atoms): 66 to 971 s each on 16 vCPUs (AMD EPYC).", "LDA single point of a slab, in VASP, 15 runs (4 to 30 atoms): 57 to 1,353 s each on 16 vCPUs (AMD EPYC).", "PBEsol relaxation of a slab, in VASP, 8 runs (35 to 71 atoms): 469 to 1,651 s each on 32 vCPUs (AMD EPYC, Intel Xeon).", "r²SCAN+rVV10 single point of a slab, in VASP, 5 runs (35 to 71 atoms): 1,818 to 13,739 s each on 32 vCPUs (AMD EPYC).", "PBEsol single point of a slab, in VASP, 13 runs (35 to 71 atoms): 604 to 3,628 s each on 32 vCPUs (AMD EPYC, Intel Xeon).", "RPBE single point of a slab, in VASP, 5 runs (35 to 71 atoms): 772 to 2,747 s each on 32 vCPUs (AMD EPYC, Intel Xeon).", "LDA single point of a slab, in VASP, 5 runs (35 to 71 atoms): 760 to 3,072 s each on 32 vCPUs (AMD EPYC, Intel Xeon)."]}